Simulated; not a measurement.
{"formula": "CoInTiS3", "space_group": "P2_1/m", "property": "orbital make-up of the electronic states", "method": {"name": "r²SCAN, with Löwdin's projections of the states", "program": "our DFT code", "known_error": "In our tests on 61 crystals, our DFT code and VASP agreed within 0.05 eV on a centre and 1 point on a share nine times in ten, but another choice of orbitals often changes a share by 10 to 60% of itself, and typically moves a centre by 0.1 eV, or by 0.3 for an early metal's d and 0.7 for a metal's p."}, "notes": ["Our DFT code projects the states on free atoms' orbitals, made orthogonal by Löwdin's method, and our own script averages over energy, so counts and shares are approximate.", "A shell's centre is the mean energy of the middle 80% of its filled states, over all its element's atoms, and its marks are the means around their 10% and 90% points. Its count includes its share of the bonds, so a formally empty shell has one too.", "Energies are from the valence-band top, and states are counted down to −12 eV, or −17 for In 5s, In 5p, Ti 3d and S 3p. A shell may have gaps between its marks, so its centre is a mean and needn't be a level. Weight in a distant band can pull a mark far out, and the centre too.", "The shares of the highest filled and the lowest empty state are means over any states that are degenerate with them. Those within 0.3 eV can differ, since a flatter band nearby can outweigh that state.", "The rest of the states lies in shells that aren't named, such as most elements' outer s, or in no orbital, as between the atoms. Most metals' empty p shells aren't projected on, so their neighbours' counts and shares take in part of that weight.", "These states are calculated without spin–orbit coupling, which would split In 5p.", "The remaining notes are on the crystal's structure and ground state.", "A non-collinear magnetic order, of which none was calculated, may be lower.", "r²SCAN's large moments can open a gap in a chalcogenide or pnictide of Fe, Co or Ni that is really a metal, as FeSe is, though a real gap may also be over twice as wide.", "r²SCAN can choose the wrong magnetic order, or give one to a crystal that really has none.", "r²SCAN puts the magnetic metals Cr, Fe and Co too low in energy beside many of their compounds, so this crystal's energy above the hull may be too high."], "caution": "The crystal's structure or ground state is in some doubt; see the notes after the results.", "structure": {"cell": {"a": 7.755, "b": 3.497, "c": 10.031, "beta": 115.28}, "sites": [["Co", "2e", 0.0627, 0.25, 0.1158], ["In", "2e", 0.3269, 0.25, 0.7814], ["Ti", "2e", 0.7115, 0.25, 0.6643], ["S", "2e", 0.0783, 0.25, 0.3425], ["S", "2e", 0.5457, 0.25, 0.3847], ["S", "2e", 0.7686, 0.25, 0.9173]], "relaxed_in": "r²SCAN", "starting_structure": "a calculated one from the Alexandria database"}, "values": {"filled_shells": {"Co 3d": {"electrons_per_atom": 7.6, "centre_eV": -2.43, "lower_mark_eV": -4.8, "upper_mark_eV": -0.7}, "In 5s": {"electrons_per_atom": 1.7, "centre_eV": -3.38, "lower_mark_eV": -6.4, "upper_mark_eV": -1.0}, "In 5p": {"electrons_per_atom": 1.1, "centre_eV": null, "lower_mark_eV": null, "upper_mark_eV": -1.3}, "Ti 3d": {"electrons_per_atom": 2.7, "centre_eV": -2.97, "lower_mark_eV": null, "upper_mark_eV": -0.6}, "S 3p": {"electrons_per_atom": 4.7, "centre_eV": -3.74, "lower_mark_eV": -5.8, "upper_mark_eV": -1.4}}, "shares_within_0.3_eV_of_the_valence_band_top_percent": {"Co 3d": 41, "S 3p": 27, "Ti 3d": 25, "In 5p": 2, "In 5s": 1, "the rest": 4}, "shares_within_0.3_eV_of_the_conduction_band_bottom_percent": {"Ti 3d": 44, "Co 3d": 34, "S 3p": 10, "In 5p": 5, "In 5s": 1, "the rest": 6}, "shares_of_the_highest_filled_state_percent": {"Ti 3d": 33, "S 3p": 32, "Co 3d": 31, "the rest": 3}, "shares_of_the_lowest_empty_state_percent": {"Ti 3d": 72, "S 3p": 10, "Co 3d": 7, "In 5p": 4, "the rest": 6}}, "ground_state": {"method": "r²SCAN", "program": "our DFT code", "energy_above_hull_meV_per_atom": 73, "magnetic_order": "antiferromagnetic"}, "notes_on_the_results": {"notes": ["Part of In 5p lies far down, among the s bands, which pull its lower mark down to −13.5 eV, and can pull its centre too, which comes out at −5.17 eV, so neither is given as a value.", "Part of Ti 3d lies far down, among the s bands, which pull its lower mark down to −7.8 eV, so that isn't given as a value.", "The remaining notes are on the crystal's structure and ground state.", "The crystal's relaxation moved far from the starting structure."]}, "run_times": {"this_property": ["Our DFT code, r²SCAN single point with density of states (12 atoms, 144 k-points, 768-point k-mesh for the density of states, spin-polarised): 2.2 min on 16 vCPUs (AMD EPYC)."]}}